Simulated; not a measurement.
{"formula": "Pd2Cu2Au3", "space_group": "C2/m", "property": "relaxed structure and formation energy", "method": {"name": "r²SCAN", "program": "our DFT code", "known_error": "On alloys and other crystals with few anions or none in our tests, it missed measured formation enthalpies by 0.05 eV per atom and volumes by 1.5% on average. Its competing phases and elements may have used any of our builds. Put on one zero, their energies agreed within 0.13 meV per atom in nine of ten, but about one magnetic run in fifty ended in another state."}, "notes": ["A learned potential took the relaxation's first steps, and DFT finished it. No distortion of lower symmetry was looked for, except any that an order of spins or orbitals brings, so the crystal may be unstable against one.", "The values with spin–orbit coupling rest on a further run, with no atom moved. All the others leave it out. In our tests on six compounds, our DFT code and VASP differed by 0.01 eV per atom on average in the coupling's effect on the formation energy.", "The hull is built from a list of measured and predicted phases of these elements, in the same method. Most of those were relaxed by a learned potential and then loosely by DFT, which in a few left the potential's cell as it was.", "In our tests the cohesive energies of 22 transition metals missed by 0.4 eV per atom on average, and a compound carries its elements' errors in proportion.", "The states at the Fermi level are averaged over about 0.1 eV.", "A label such as Au1 counts that element's sites, in the structure's order.", "The formation energy is relative to fcc Pd (ferromagnetic in r²SCAN, unlike the real metal; the moments lower that metal by about 10 meV per Pd atom), fcc Cu and fcc Au.", "Our list of phases has no other structure of this formula, so none was compared."], "values": {"formation_energy_eV_per_atom": -0.104, "energy_above_hull_meV_per_atom": 23, "cohesive_energy_eV_per_atom": 3.85, "band_gap_eV": 0.0, "states_at_fermi_level_per_eV_per_atom": 0.29, "unenhanced_sommerfeld_coefficient_mJ_per_K2_per_mol_of_atoms": 0.68, "density_g_per_cm3": 14.59, "volume_Å3_per_atom": 15.14, "magnetic_order": "none", "formation_energy_with_spin_orbit_eV_per_atom": -0.114, "band_gap_with_spin_orbit_eV": 0.0, "states_at_fermi_level_with_spin_orbit_per_eV_per_atom": 0.3, "dimensions_of_bonding": 3, "is_polar": false, "nearest_neighbours_Å": {"Pd–Cu": 2.65, "Pd–Au": 2.75, "Au–Au": 2.76}, "neighbours": {"Pd": "4 Cu (1 at 2.65, 2 at 2.71 and 1 at 2.80 Å), 7 Au at 2.75 to 2.84 Å and 1 Pd at 2.99 Å [cuboctahedron]", "Cu": "4 Pd (1 at 2.65, 2 at 2.71 and 1 at 2.80 Å), 6 Au (3 at 2.76, 1 at 2.80 and 2 at 2.81 Å) and 2 Cu at 2.77 Å [cuboctahedron]", "Au1": "4 Pd at 2.75 Å, 6 Cu at 2.76 Å and 2 Au at 2.78 Å [cuboctahedron]", "Au2": "4 Au (2 at 2.76, 1 at 2.77 and 1 at 2.78 Å), 5 Pd (1 at 2.76, 2 at 2.82 and 2 at 2.84 Å) and 3 Cu (1 at 2.80 and 2 at 2.81 Å) [cuboctahedron]"}, "lowest_mixture_of_other_formulas": [{"formula": "PdCu2Au", "space_group": "I4/mmm", "share_of_atoms": 0.457, "formation_energy_eV_per_atom": -0.14, "structure_is_from": "OQMD"}, {"formula": "Pd3Au8", "space_group": "C2/m", "share_of_atoms": 0.314, "formation_energy_eV_per_atom": -0.099, "structure_is_from": "Alexandria"}, {"formula": "Pd3Cu2Au3", "space_group": "Immm", "share_of_atoms": 0.229, "formation_energy_eV_per_atom": -0.138, "structure_is_from": "OQMD"}], "energy_above_that_mixture_meV_per_atom": 23}, "structure": {"cell": {"a": 8.701, "b": 3.933, "c": 6.271, "beta": 99.06}, "sites": [["Pd", "4i", 0.4216, 0, 0.2702], ["Cu", "4i", 0.2855, 0, 0.8605], ["Au", "2a", 0, 0, 0], ["Au", "4i", 0.1427, 0, 0.4287]], "relaxed_in": "r²SCAN", "before_relaxation": {"source": "a calculated one from the Alexandria database", "space_group": "C2/m", "cell": {"a": 8.829, "b": 3.979, "c": 6.337, "beta": 98.99}, "sites": [["Pd", "4i", 0.4223, 0, 0.2714], ["Cu", "4i", 0.2851, 0, 0.8609], ["Au", "2a", 0, 0, 0], ["Au", "4i", 0.1428, 0, 0.4288]]}}, "notes_on_the_results": {"notes": ["No lower state came from starting with parallel spins."]}, "run_times": {"relaxation_and_ground_state": ["The learned potential PET-MAD, first guess at the structure, which DFT may not use (7 atoms): 12 s on 4 vCPUs (AMD EPYC).", "Our DFT code, r²SCAN single point, 4 runs (7 atoms): from 9 s (320 k-points, light settings) to 17 s (320 k-points, spin-polarised, light settings) on 4 vCPUs (AMD EPYC), summing to 54 s.", "Our DFT code, r²SCAN single point (7 atoms, 864 k-points): 11 s on 16 vCPUs (AMD EPYC).", "Our DFT code, r²SCAN relaxation, 2 runs (7 atoms, 5 steps): 11 s (400 k-points) and 16 s (864 k-points) on 16 vCPUs (AMD EPYC).", "Our DFT code, r²SCAN single point with band energies (7 atoms, 480 k-points, bands at 593 k-points): 14 s on 16 vCPUs (AMD EPYC).", "Our DFT code, r²SCAN single point with density of states (7 atoms, 240 k-points, 1,920-point k-mesh for the density of states): 10 s on 16 vCPUs (AMD EPYC).", "Our DFT code, r²SCAN+SOC single point with density of states (7 atoms, 240 k-points, 1,920-point k-mesh for the density of states): 47 s on 16 vCPUs (AMD EPYC).", "Together these used 33 vCPU-minutes."]}}